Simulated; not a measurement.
{"formula": "Sr2FeNpO6", "space_group": "P2_1/c", "property": "magnetic ground state among collinear orders", "method": {"name": "r²SCAN+U (U = 2.5 eV on Fe)", "program": "dft", "known_error": "On oxides and halides with a U in our tests, it told rightly whether a magnet has a net moment or is an antiferromagnet in 158 of 184, missed measured ordered moments by 0.3 μB on average, and gave an order to 10 of 11 that really have none."}, "notes": ["The moments are spins alone, and a site's is that within a sphere whose radius is about 0.4 of its atom's shortest bond.", "A label such as O1 counts that element's sites, in the structure's order.", "The values with spin–orbit coupling rest on a further run, with no atom moved and the spins started along c. All the others leave it out. A small change in an actinide's spin doesn't show that the coupling matters little.", "A partly filled 5f shell has several states in r²SCAN, and a calculation can end in one that is up to 0.1 eV per atom above the lowest, with another gap and another ranking of the magnetic orders.", "The moments on neptunium are the spins alone, without the orbital moment, which opposes the spin and is usually as large or larger. The real moments on neptunium, and their order, may be quite different, or they may vanish.", "r²SCAN puts the filled 5f levels of neptunium too high and the empty ones too low, so the real gap may be much wider than r²SCAN's, as it was by 1.5 to 2 eV in our tests of three dioxides.", "With spin–orbit coupling a gap in r²SCAN+U is usually too narrow, so it needn't be nearer the real one than the gap without."], "caution": "Some of these results are doubtful; see the notes after them.", "values": {"magnetic_order": "ferromagnetic", "kind_of_order_is_decided_in_this_method": true, "net_moment_μB_per_formula_unit": 5.0, "magnetisation_T": 0.42, "site_moments_μB": {"Fe": 3.38, "Np": 1.14, "O1": -0.03}, "with_spin_orbit": {"sizes_of_spin_moments_μB": {"Fe": 3.38, "Np": 1.06}, "net_spin_moment_μB_per_formula_unit": 4.94}, "without_it_on_the_same_k_points": {"sizes_of_spin_moments_μB": {"Fe": 3.38, "Np": 1.14}, "net_spin_moment_μB_per_formula_unit": 5.0}, "list_of_orders": [{"order": "parallel spins", "energy_meV_per_magnetic_atom": 0}, {"order": "spins opposed in half of the Fe–Np pairs at 4.04 Å, none at 4.13 Å and none of the Fe–Fe pairs at 5.82 Å", "energy_meV_per_magnetic_atom": 12.8}, {"order": "spins opposed in none of the Fe–Np pairs at 4.04 Å, half at 4.13 Å and all of the Fe–Fe pairs at 5.82 Å", "energy_meV_per_magnetic_atom": 19.3}, {"order": "Fe opposed to Np (spins opposed in all of the Fe–Np pairs at 4.04 Å, all at 4.13 Å and none of the Fe–Fe pairs at 5.82 Å) (0.9 μB on Np)", "energy_meV_per_magnetic_atom": 66}]}, "structure": {"cell": {"a": 5.823, "b": 5.872, "c": 9.952, "beta": 125.77}, "sites": [["Sr", "4e", 0.2429, 0.0376, 0.7491], ["Fe", "2a", 0, 0, 0], ["Np", "2d", 0.5, 0, 0.5], ["O", "4e", 0.1813, 0.2045, 0.4616], ["O", "4e", 0.2571, 0.7194, 0.4608], ["O", "4e", 0.3209, 0.0178, 0.2461]], "relaxed_in": "r²SCAN+U (U = 2.5 eV on Fe)", "starting_structure": "a calculated one from the Alexandria database"}, "ground_state": {"method": "r²SCAN+U", "program": "dft", "energy_above_hull_meV_per_atom": 9}, "notes_on_the_results": {"notes": ["By their coarse meshes of k-points, the list's energies can be several meV off.", "The pairs that O bridges at over 140° are Fe–O–Np at 4.04 Å (155°) and 4.13 Å (156°).", "This is the lowest state found from 17 collinear starts. The list's distances and energies, per Fe or Np atom, are from rougher runs with fewer k-points, on the structure relaxed from parallel spins. With the two compared states relaxed and with the full k-points, the best other state of short period (spins opposed in none of the Fe–Np pairs at 4.04 Å, half at 4.13 Å and all of Fe–Fe at 5.82 Å) lies 19.0 meV per Fe or Np atom higher. An order that turns over less often, as with two layers up and two down, or unevenly, as with one spin in four, lies closer to parallel spins, at +12.8 meV per Fe or Np atom in the rougher runs, but isn't counted as the best other state. The list leaves out further states, from +22 up.", "The electrons with a U may settle in several states, and this is the lowest that a search found in this cell."]}}